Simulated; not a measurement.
{"formula": "TiO2", "space_group": "Pbca", "property": "band gap", "method": {"name": "HSE06, without phonons or spin–orbit coupling, but for the values that name the coupling", "program": "dft", "known_error": "In our tests on 25 oxides of early transition metals to which it gave 2 to 4 eV, HSE06 missed the measured gap, mostly an edge of absorption, by 0.4 eV on average, and was usually too wide."}, "structure": {"cell": {"a": 5.136, "b": 9.188, "c": 5.453}, "sites": [["Ti", "8c", 0.1382, 0.129, 0.0945], ["O", "8c", 0.0354, 0.7303, 0.11], ["O", "8c", 0.1829, 0.5102, 0.3509]], "relaxed_in": "r²SCAN", "starting_structure": "a measured one from the Crystallography Open Database"}, "values": {"band_gap_eV": 3.87, "gap_type": "direct", "valence_top_at": "Γ", "conduction_bottom_at": "Γ", "least_direct_gap_eV": 3.87, "band_gap_with_spin_orbit_eV": 3.87}, "measured": ["Measured: band gap 3.0 eV (brookite).", "Measured: band gap 3.2 eV (brookite).", "Measured: band gap 3.2 eV (brookite, approximate)."], "ground_state": {"method": "r²SCAN", "program": "dft", "energy_above_hull_meV_per_atom": 0, "band_gap_eV": 2.74, "magnetic_order": "none"}, "notes_on_the_results": {"notes": ["Spin–orbit coupling doesn't change the gap in r²SCAN on this structure, and so is taken not to change HSE06's."]}, "run_times": {"this_property": ["HSE06 single point with band energies (24 atoms, 54 k-points, bands at 1 k-point): 1.7 min on 16 vCPUs (AMD EPYC).", "r²SCAN+SOC single point with band energies (24 atoms, 36 k-points, with a search for the band edges): 8.2 min on 16 vCPUs (Intel Xeon).", "Together these used 2.6 vCPU-hours.", "Of these, the runs added for a study of the band edges with spin–orbit coupling used 2.2 vCPU-hours."]}}